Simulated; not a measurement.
{"formula": "InMoO4", "space_group": "Cmmm", "property": "infrared spectrum", "method": {"name": "r²SCAN+U (U = 2.7 eV on Mo), from the harmonic vibrations at Γ and the Born charges, with those charges from Berry phases, and with the electronic permittivity in HSE06", "program": "dft", "known_error": "In our tests of r²SCAN on 200 measured infrared and Raman lines of 41 crystals, half of the frequencies were within 1.6% and nine in ten within 7%, soft ones worst, but no intensity was compared with a measurement; none of those tests was on a magnet."}, "notes": ["By symmetry, the optical modes are 2Ag + 2B1g + B2g + B3g, seen in Raman spectra alone; and 3B1u + 3B2u + 3B3u, seen in infrared spectra alone.", "The lines are at their harmonic, transverse frequencies. Stability away from Γ wasn't calculated. Intensities are areas, averaged over directions and for a mole of the formula as it's written. A relative one has the largest as 100, and is null where symmetry forbids the line. Brackets give the direction of the field that is absorbed. Only the main shares of the kinetic energy are given. A line with no motion named may still stretch bonds.", "The remaining notes are on the crystal's structure and ground state.", "The gap in r²SCAN+U may be too narrow, but a U on Mo or W can also open a gap in a crystal that is really a metal.", "r²SCAN+U can choose the wrong magnetic order, or give one to a crystal that really has none.", "A U can give moments to a compound with one d electron that really has none, as it does the metal SrVO₃, and VO₂, whose ions really pair."], "caution": "Some of these results are doubtful; see the notes after them.", "structure": {"cell": {"a": 6.645, "b": 6.781, "c": 3.209}, "sites": [["In", "2a", 0, 0, 0], ["Mo", "2c", 0.5, 0, 0.5], ["O", "4h", 0.2156, 0, 0.5], ["O", "4i", 0, 0.3165, 0]], "relaxed_in": "r²SCAN+U (U = 2.7 eV on Mo)", "starting_structure": "a calculated one from the Alexandria database"}, "values": {"infrared_active_lines": 9, "strongest_line_cm-1": 549, "its_intensity_km_per_mol": 2634, "total_intensity_km_per_mol": 8629, "highest_polar_longitudinal_frequency_cm-1": 856, "lines": [{"frequency_cm-1": 28, "symmetry": "B1u (∥ c)", "relative_intensity": 26, "raman_active": false, "kinetic_energy": "Mo 62%, In 28%"}, {"frequency_cm-1": 125, "symmetry": "B1g", "relative_intensity": null, "raman_active": true, "kinetic_energy": "O 100%"}, {"frequency_cm-1": 177, "symmetry": "B3u (∥ a)", "relative_intensity": 43, "raman_active": false, "kinetic_energy": "O 58%, In 40%"}, {"frequency_cm-1": 224, "symmetry": "B2u (∥ b)", "relative_intensity": 15, "raman_active": false, "kinetic_energy": "O 56%, In 40%"}, {"frequency_cm-1": 277, "symmetry": "B2u (∥ b)", "relative_intensity": 2, "raman_active": false, "kinetic_energy": "Mo 49%, O 34%, In 17%"}, {"frequency_cm-1": 297, "symmetry": "B1u (∥ c)", "relative_intensity": 96, "raman_active": false, "kinetic_energy": "O 72%, In 26%", "motion": "stretches Mo–O"}, {"frequency_cm-1": 338, "symmetry": "B3u (∥ a)", "relative_intensity": 11, "raman_active": false, "kinetic_energy": "Mo 53%, O 29%, In 18%"}, {"frequency_cm-1": 393, "symmetry": "B1g", "relative_intensity": null, "raman_active": true, "kinetic_energy": "O 100%"}, {"frequency_cm-1": 420, "symmetry": "B2g", "relative_intensity": null, "raman_active": true, "kinetic_energy": "O 100%"}, {"frequency_cm-1": 490, "symmetry": "B3g", "relative_intensity": null, "raman_active": true, "kinetic_energy": "O 100%", "motion": "stretches Mo–O"}, {"frequency_cm-1": 499, "symmetry": "B1u (∥ c)", "relative_intensity": 5, "raman_active": false, "kinetic_energy": "O 95%", "motion": "stretches Mo–O"}, {"frequency_cm-1": 549, "symmetry": "B3u (∥ a)", "relative_intensity": 100, "raman_active": false, "kinetic_energy": "O 90%", "motion": "stretches Mo–O"}, {"frequency_cm-1": 577, "symmetry": "B2u (∥ b)", "relative_intensity": 31, "raman_active": false, "kinetic_energy": "O 87%", "motion": "stretches Mo–O"}, {"frequency_cm-1": 582, "symmetry": "Ag", "relative_intensity": null, "raman_active": true, "kinetic_energy": "O 100%", "motion": "stretches Mo–O"}, {"frequency_cm-1": 801, "symmetry": "Ag", "relative_intensity": null, "raman_active": true, "kinetic_energy": "O 100%", "motion": "stretches Mo–O"}]}, "ground_state": {"method": "r²SCAN+U", "program": "dft", "energy_above_hull_meV_per_atom": 8, "magnetic_order": "ferromagnetic", "kind_of_order_is_decided_in_this_method": false}, "notes_on_the_results": {"notes": ["The field's k-mesh was a little too coarse. So HSE06's response is corrected by half of the change that PBEsol+U shows from that mesh to a converged one, since HSE06's electronic permittivity changed by about that share in our tests. Uncorrected, the mean electronic permittivity is 5.17. In our tests HSE06's electronic permittivity was 5% below the measured one in MnO, and 7 to 25% below PBEsol+U's in four oxides.", "The second strongest line, at 297 cm⁻¹, is 96% as strong as the strongest, so a small error could make them change places.", "The Born charges, as means over directions and each element's atoms, are 4.10 for In, 6.69 for Mo and −2.70 for O.", "The polar mode at 28 cm⁻¹ is so soft that a small error in the forces would move it far.", "The remaining notes are on the crystal's structure and ground state.", "The magnetic order is undecided, since the lowest states are too close to rank with confidence.", "The gap depends on the order: in r²SCAN+U and on the same k-points, another state, with opposed spins and no net moment, has a gap that is 0.22 eV wider.", "A U works against bonds between atoms of Mo or W, and favours moments in their place: in our tests with r²SCAN, it removed the pairs of MoO₂'s measured structure, and took the real La₂Mo₂O₇ from 9 to 67 meV per atom above the hull. Here such atoms have moments and lie near enough to bond, so those moments, the structure and any gap may be false, and the crystal may seem more stable than it is."]}, "run_times": {"this_property": ["r²SCAN+U finite-difference Γ-point phonons with their ground state (6 atoms, 192 k-points, spin-polarised): 56 s on 16 vCPUs (AMD EPYC).", "r²SCAN+U single point with Berry-phase polarisation, 11 runs (6 atoms, 324 k-points, spin-polarised): 22 to 90 s each on 4 vCPUs, summing to 7.2 min.", "HSE06 single point (6 atoms, 54 k-points, spin-polarised): 15 s on 16 vCPUs (AMD EPYC).", "HSE06 DFPT permittivity and Born charges with their ground state (6 atoms, 54 k-points, spin-polarised): 4.0 min on 16 vCPUs (AMD EPYC).", "PBEsol+U single point, 5 runs (6 atoms, spin-polarised): from 4 s (128 k-points) to 10 s (512 k-points) on 4 vCPUs, summing to 31 s.", "PBEsol+U search for the lowest filling of the orbitals, 2 runs (6 atoms, 45 k-points, spin-polarised, light settings): 3 to 12 s each on 4 vCPUs (Intel Xeon).", "PBEsol+U single point with band energies, 3 runs (6 atoms, 512 k-points, spin-polarised): from 13 s (bands at 34 k-points) to 17 s (bands at 144 k-points) on 4 vCPUs (Intel Xeon), summing to 44 s.", "PBEsol+U DFPT permittivity and Born charges with their ground state, 2 runs (6 atoms, spin-polarised): 46 s (54 k-points) and 4.0 min (192 k-points, 768-point k-mesh for the field's response in a reduced basis) on 4 vCPUs (Intel Xeon).", "Together these used 2.3 vCPU-hours."]}}